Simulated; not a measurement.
{"formula": "Ti3AuC", "space_group": "P2_1/m", "property": "relaxed structure and formation energy", "method": {"name": "r²SCAN", "program": "our DFT code", "known_error": "On alloys and other crystals with few anions or none in our tests, it missed measured formation enthalpies by 0.05 eV per atom and volumes by 1.5% on average. Its competing phases and elements may have used any of our builds. Put on one zero, their energies agreed within 0.13 meV per atom in nine of ten, but about one magnetic run in fifty ended in another state."}, "notes": ["A learned potential took the relaxation's first steps, and DFT finished it. No distortion of lower symmetry was looked for, except any that an order of spins or orbitals brings, so the crystal may be unstable against one.", "The values with spin–orbit coupling rest on a further run, with no atom moved. All the others leave it out. In our tests on six compounds, our DFT code and VASP differed by 0.01 eV per atom on average in the coupling's effect on the formation energy.", "The hull is built from a list of measured and predicted phases of these elements, in the same method. Most of those were relaxed by a learned potential and then loosely by DFT, which in a few left the potential's cell as it was.", "In our tests the cohesive energies of 22 transition metals missed by 0.4 eV per atom on average, and a compound carries its elements' errors in proportion.", "The states at the Fermi level are averaged over about 0.1 eV.", "A label such as Ti1 counts that element's sites, in the structure's order.", "The formation energy is relative to ω-Ti (lower in r²SCAN than its usual form), fcc Au and graphite."], "values": {"formation_energy_eV_per_atom": -0.647, "energy_above_hull_meV_per_atom": 75, "cohesive_energy_eV_per_atom": 5.66, "band_gap_eV": 0.0, "states_at_fermi_level_per_eV_per_atom": 0.6, "unenhanced_sommerfeld_coefficient_mJ_per_K2_per_mol_of_atoms": 1.41, "density_g_per_cm3": 7.97, "volume_Å3_per_atom": 14.68, "magnetic_order": "none", "formation_energy_with_spin_orbit_eV_per_atom": -0.662, "band_gap_with_spin_orbit_eV": 0.0, "states_at_fermi_level_with_spin_orbit_per_eV_per_atom": 0.6, "dimensions_of_bonding": 3, "is_polar": false, "nearest_neighbours_Å": {"Ti–C": 2.08, "Ti–Au": 2.75}, "neighbours": {"Ti1": "3 C (1 at 2.08 and 2 at 2.13 Å), 10 Ti at 2.85 to 3.20 Å and 2 Au at 2.87 Å", "Ti2": "1 C at 2.10 Å, 4 Au (2 at 2.75, 1 at 2.86 and 1 at 3.22 Å) and 9 Ti at 2.79 to 3.37 Å", "Ti3": "2 C at 2.10 Å (95° apart), 2 Au at 2.75 Å and 11 Ti at 2.87 to 3.46 Å", "Au": "8 Ti at 2.75 to 3.22 Å and 4 Au (2 at 3.01 and 2 at 3.10 Å)", "C": "6 Ti (1 at 2.08, 3 at 2.10 and 2 at 2.13 Å) [CTi₆ octahedron, angles 85 to 96°]"}, "lowest_mixture_of_other_formulas": [{"formula": "Ti3C2", "space_group": "Fddd", "share_of_atoms": 0.5, "formation_energy_eV_per_atom": -0.903, "structure_is_from": "Alexandria"}, {"formula": "TiAu", "space_group": "Pmma", "share_of_atoms": 0.3, "formation_energy_eV_per_atom": -0.478, "structure_is_from": "the Materials Project"}, {"formula": "Ti3Au", "space_group": "Pm-3n", "share_of_atoms": 0.2, "formation_energy_eV_per_atom": -0.387, "structure_is_from": "the Materials Project"}], "energy_above_that_mixture_meV_per_atom": 26}, "structure": {"cell": {"a": 6.039, "b": 3.101, "c": 8.396, "beta": 110.95}, "sites": [["Ti", "2e", 0.0522, 0.25, 0.3754], ["Ti", "2e", 0.3046, 0.25, 0.9074], ["Ti", "2e", 0.5593, 0.25, 0.3354], ["Au", "2e", 0.8126, 0.25, 0.8634], ["C", "2e", 0.1955, 0.25, 0.6404]], "relaxed_in": "r²SCAN", "before_relaxation": {"source": "a calculated one from the Alexandria database", "space_group": "P2_1/m", "cell": {"a": 6.08, "b": 3.113, "c": 8.437, "beta": 110.94}, "sites": [["Ti", "2e", 0.051, 0.25, 0.3754], ["Ti", "2e", 0.3053, 0.25, 0.9069], ["Ti", "2e", 0.5611, 0.25, 0.3381], ["Au", "2e", 0.8115, 0.25, 0.8619], ["C", "2e", 0.1955, 0.25, 0.64]]}}, "notes_on_the_results": {"notes": ["Through its 3 C, Ti1 shares edges with 3 Ti, and corners with 9 Ti (Ti–C–Ti 91 to 178°). Through its 1 C, Ti2 shares corners with 5 Ti (Ti–C–Ti 87 to 174°). Through its 2 C, Ti3 shares an edge with 1 Ti, and corners with 8 Ti (Ti–C–Ti 87 to 178°). That count leaves out Au.", "The crystal lies 75 meV per atom above another structure of this formula, one from Alexandria in space group Pm-3m. That structure has a formation energy of −0.721 eV per atom and 14.4 Å³ per atom, and is listed with 5 atoms in its primitive cell. On its own mesh of k-points, that structure's gap is zero in r²SCAN.", "No lower state came from starting with parallel or opposed spins."]}, "run_times": {"relaxation_and_ground_state": ["The learned potential PET-MAD, first guess at the structure, which DFT may not use (10 atoms): 8 s on 4 vCPUs (AMD EPYC).", "Our DFT code, r²SCAN single point, 2 runs (10 atoms): 19 s (240 k-points, light settings) and 30 s (60 k-points, spin-polarised) on 4 vCPUs (Intel Xeon).", "Our DFT code, r²SCAN single point, 9 runs (10 atoms): from 12 s to 26 s (both of those: 240 k-points, spin-polarised, light settings) on 16 vCPUs (Intel Xeon), summing to 2.6 min.", "Our DFT code, r²SCAN relaxation (10 atoms, 280 k-points, 6 steps): 27 s on 16 vCPUs (Intel Xeon).", "Our DFT code, r²SCAN single point with band energies (10 atoms, 330 k-points, bands at 420 k-points): 18 s on 16 vCPUs (Intel Xeon).", "Our DFT code, r²SCAN single point with density of states (10 atoms, 150 k-points, 1,200-point k-mesh for the density of states): 12 s on 16 vCPUs (Intel Xeon).", "Our DFT code, r²SCAN+SOC single point with density of states (10 atoms, 150 k-points, 1,200-point k-mesh for the density of states): 1.8 min on 16 vCPUs (Intel Xeon).", "Together these used 89 vCPU-minutes."]}}